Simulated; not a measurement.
{"formula": "Sr2Si", "space_group": "Pnma", "property": "surface energy and band edges", "of": {"face": "(0 0 1)", "termination": "Sr, with Si at 0.69 Å beneath it as cut"}, "method": {"name": "r²SCAN on a slab, with HSE06 for the band edges that are marked so", "program": "dft", "known_error": "In our tests on ten faces, ionisation energies were on average 0.4 eV off in HSE06 and 0.8 in r²SCAN, and up to 1.1 and 1.7 too low (MgO), and seven faces' affinities 0.3 and 0.4 eV off on average, and up to 0.9 and 1.2; the surface energy is untested."}, "notes": ["The band edges are the crystal's own, and leave out the face's states in the gap.", "The cut breaks 14.3 Sr–Sr (3.76 to 4.02 Å) and 4.8 Sr–Si (3.18 Å) bonds per nm², besides 9.6 Sr–Si (3.83 Å) contacts, for the two new faces together.", "The Sr–Sr pairs were taken for bonds by their distances alone. Here those atoms are at most weakly bonded to each other, so those pairs are better read as contacts.", "The slab is bare and stoichiometric. A learned potential (PET-OMat) chose its cut and starting positions, from which r²SCAN relaxed it, with its middle held. A reconstruction may have been missed."], "structure": {"cell": {"a": 8.132, "b": 5.142, "c": 9.58}, "sites": [["Sr", "4c", 0.0187, 0.25, 0.1739], ["Sr", "4c", 0.1506, 0.25, 0.5785], ["Si", "4c", 0.2532, 0.25, 0.8985]], "relaxed_in": "r²SCAN", "starting_structure": "a measured one from the Crystallography Open Database", "slab": {"atoms": 36, "thickness_A": 28.7, "surface_cell": {"a": 5.14, "b": 8.13, "gamma": 90.0}}}, "values": {"surface_energy_J_per_m2": 0.58, "ionisation_energy_eV": 2.42, "electron_affinity_eV": 1.8, "ionisation_energy_hse06_eV": 2.53, "electron_affinity_hse06_eV": 1.71, "gap_at_face_eV": 0.34, "empty_surface_states_below_conduction_bottom_eV": 0.28, "tensile_surface_stress_averaged_over_directions_N_per_m": 0.0, "outer_atoms_move_out_from_slab_middle_A": {"Sr": -0.1}}, "ground_state": {"method": "r²SCAN", "program": "dft", "energy_above_hull_meV_per_atom": 0, "magnetic_order": "none"}, "notes_on_the_results": {"notes": ["The remaining notes are on the crystal's structure and ground state.", "At its size, the gap in r²SCAN is typically 20 to 40% too narrow, by our tests, and can be under half the real one."]}, "run_times": {"this_property": ["The learned potential PET-OMat, first guess at the structure, which DFT may not use (12 atoms): 11 s on 4 vCPUs (Intel Xeon).", "The learned potential PET-OMat, screening and relaxations of candidate slabs, 3 runs (at most 128 atoms): from 50 s (1 face) to 5.3 min (13 faces) on 16 vCPUs, summing to 7.0 min.", "r²SCAN relaxation in a fixed cell, 2 runs (24 atoms, 15 k-points, cell with vacuum): 29 s (6 steps) and 73 s (5 steps) on 4 vCPUs.", "r²SCAN relaxation in a fixed cell, 9 runs (cell with vacuum): from 21 s (24 atoms, 15 k-points, 6 steps) to 82 s (36 atoms, 24 k-points, 5 steps) on 16 vCPUs (AMD EPYC), summing to 6.2 min.", "r²SCAN single point, 9 runs: from 12 s (12 atoms, 90 k-points) to 56 s (24 atoms, 8 k-points, cell with vacuum) on 4 vCPUs, summing to 4.6 min.", "r²SCAN single point, 12 runs: from 15 s (24 atoms, 18 k-points, cell with vacuum) to 1.8 min (36 atoms, 55 k-points, cell with vacuum) on 16 vCPUs, summing to 8.1 min.", "r²SCAN single point with band energies, 4 runs (36 atoms, cell with vacuum): from 42 s (18 k-points, bands at 18 k-points) to 1.7 min (24 k-points, bands at 22 k-points) on 16 vCPUs (AMD EPYC), summing to 4.2 min.", "r²SCAN single point with band energies (12 atoms, 54 k-points, bands at 1 k-point): 10 s on 4 vCPUs (AMD EPYC).", "HSE06 single point with band energies (12 atoms, 54 k-points, bands at 3 k-points): 28 s on 32 vCPUs (AMD EPYC).", "HSE06 single point, 5 runs (24 atoms, 8 k-points, cell with vacuum): 5.2 to 8.4 min each on 16 vCPUs (AMD EPYC), summing to 35 min.", "Together these used 17 vCPU-hours.", "These runs were for 5 cuts of its faces together."]}}